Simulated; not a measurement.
{"formula": "Sc3Pd4In4", "space_group": "Immm", "property": "relaxed structure and formation energy", "method": {"name": "r²SCAN", "program": "dft", "known_error": "On alloys and other crystals with few anions or none in our tests, it missed measured formation enthalpies by 0.05 eV per atom and volumes by 1.5% on average. Its competing phases and elements may have used any of our builds. Put on one zero, their energies agreed within 0.13 meV per atom in nine of ten, but about one magnetic run in fifty ended in another state."}, "notes": ["The hull is built from a list of measured and predicted phases of these elements, in the same method. Most of those were relaxed by a learned potential and then loosely by DFT, which in a few left the potential's cell as it was.", "In our tests the cohesive energies of 22 transition metals missed by 0.4 eV per atom on average, and a compound carries its elements' errors in proportion.", "The states at the Fermi level are averaged over about 0.1 eV.", "A label such as Sc1 counts that element's sites, in the structure's order.", "The formation energy is relative to hcp Sc (ferromagnetic in r²SCAN, unlike the real metal; the moments lower that metal by about 40 meV per Sc atom), fcc Pd (ferromagnetic in r²SCAN, unlike the real metal; the moments lower that metal by about 10 meV per Pd atom) and tetragonal In.", "Our list of phases has no other structure of this formula, so none was compared."], "caution": "Some of these results are doubtful; see the notes after them.", "structure": {"cell": {"a": 3.387, "b": 7.871, "c": 16.245}, "sites": [["Sc", "2a", 0, 0, 0], ["Sc", "4j", 0.5, 0, 0.3982], ["Pd", "4h", 0, 0.1946, 0.5], ["Pd", "4i", 0, 0, 0.2551], ["In", "8l", 0, 0.3082, 0.3397]], "relaxed_in": "r²SCAN", "before_relaxation": {"source": "a guess, made by putting other elements into a known structure and scaling its cell", "space_group": "Immm", "cell": {"a": 4.135, "b": 7.619, "c": 14.356}, "sites": [["Sc", "2a", 0, 0, 0], ["Sc", "4j", 0.5, 0, 0.3798], ["Pd", "4h", 0, 0.2008, 0.5], ["Pd", "4i", 0, 0, 0.222], ["In", "8l", 0, 0.3058, 0.3253]]}}, "values": {"formation_energy_eV_per_atom": -0.692, "energy_above_hull_meV_per_atom": 96, "cohesive_energy_eV_per_atom": 4.15, "band_gap_eV": 0.0, "states_at_fermi_level_per_eV_per_atom": 0.43, "unenhanced_sommerfeld_coefficient_mJ_per_K2_per_mol_of_atoms": 1.01, "density_g_per_cm3": 7.82, "volume_Å3_per_atom": 19.69, "magnetic_order": "none", "dimensions_of_bonding": 3, "is_polar": false, "nearest_neighbours_Å": {"Pd–In": 2.74, "Sc–Pd": 2.82}, "neighbours": {"Sc1": "4 Pd at 2.94 Å, 2 Sc at 3.39 Å and 8 In at 3.45 Å", "Sc2": "6 Pd (4 at 2.82 and 2 at 2.88 Å), 4 In at 3.11 Å and 3 Sc (1 at 3.31 and 2 at 3.39 Å)", "Pd1": "2 In at 2.75 Å, 6 Sc (4 at 2.82 and 2 at 2.94 Å) and 3 Pd (1 at 3.06 and 2 at 3.39 Å)", "Pd2": "6 In (4 at 2.74 and 2 at 2.79 Å) and 2 Sc at 2.88 Å", "In": "4 Pd (2 at 2.74, 1 at 2.75 and 1 at 2.79 Å), 3 In (1 at 3.02 and 2 at 3.39 Å) and 4 Sc (2 at 3.11 and 2 at 3.45 Å)"}, "lowest_mixture_of_other_formulas": [{"formula": "ScPd2In", "space_group": "Fm-3m", "share_of_atoms": 0.485, "formation_energy_eV_per_atom": -0.882, "structure_is_from": "the Materials Project"}, {"formula": "Sc3Pd2In4", "space_group": "P-6", "share_of_atoms": 0.273, "formation_energy_eV_per_atom": -0.724, "structure_is_by_analogy": true}, {"formula": "ScPdIn2", "space_group": "I4mm", "share_of_atoms": 0.242, "formation_energy_eV_per_atom": -0.673, "structure_is_by_analogy": true}], "energy_above_that_mixture_meV_per_atom": 96}, "notes_on_the_results": {"notes": ["DFT reaches this structure both by itself and after a learned potential has taken the relaxation's first steps. No distortion of lower symmetry was looked for, except any that an order of spins or orbitals brings, so the crystal may be unstable against one.", "The crystal's relaxation moved far from the starting structure.", "No lower state came from starting with parallel spins."]}, "run_times": {"relaxation_and_ground_state": ["The learned potential PET-MAD, first guess at the structure, which DFT may not use (11 atoms): 12 s on 4 vCPUs (AMD EPYC).", "r²SCAN single point, 6 runs (11 atoms): from 9 s (192 k-points, light settings) to 30 s (405 k-points) on 4 vCPUs (AMD EPYC), summing to 1.9 min.", "r²SCAN relaxation, 2 runs (11 atoms): 13 s (192 k-points, 5 steps) and 19 s (405 k-points, 4 steps) on 16 vCPUs (AMD EPYC).", "r²SCAN relaxation, 2 runs (11 atoms, 64 k-points): 15 s (2 steps) and 18 s (9 steps) on 4 vCPUs (AMD EPYC).", "r²SCAN single point with band energies (11 atoms, 225 k-points, bands at 176 k-points): 22 s on 16 vCPUs (AMD EPYC).", "Together these used 25 vCPU-minutes."]}}